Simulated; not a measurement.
{"formula": "Y3PdSi3", "space_group": "C2/m", "property": "electric field gradients and quadrupole couplings", "method": {"name": "r²SCAN", "program": "our DFT code", "known_error": "In our tests on 74 crystals, 83 quadrupole couplings of various elements lay typically 10% from the measured ones, and within 25% four times in five, though small ones can be far off."}, "notes": ["The gradients are for atoms at rest. Vzz is the tensor's principal value of largest size. A coupling is the size of eQVzz/h, for the isotope's tabulated quadrupole moment Q (Stone, IAEA, INDC(NDS)-0833, 2021). A site's number counts its element's sites in the structure's order.", "The gradient at Pd is what is left of large parts that cancel. In our repeats of gradients over 0.3 × 10²¹ V/m² that passed our other checks, our DFT code's and VASP's sizes differed by over a quarter at 3 of 36 sites of Pd and 12 of 55 of Pt."], "caution": "Some of these results are doubtful; see the notes after them.", "structure": {"cell": {"a": 10.522, "b": 4.255, "c": 13.674, "beta": 110.41}, "sites": [["Y", "4i", 0.0283, 0, 0.3774], ["Y", "4i", 0.1037, 0, 0.9231], ["Y", "4i", 0.2434, 0, 0.2261], ["Pd", "4i", 0.2538, 0, 0.5974], ["Si", "4i", 0.3766, 0, 0.4553], ["Si", "4i", 0.3881, 0, 0.9243], ["Si", "4i", 0.4608, 0, 0.7696]], "relaxed_in": "r²SCAN", "starting_structure": "a calculated one from the Alexandria database"}, "values": {"sites": {"Y1": {"Vzz_1e21_V_per_m2": 1.77, "asymmetry": 0.04}, "Y2": {"Vzz_1e21_V_per_m2": -2.1, "asymmetry": 0.42}, "Y3": {"Vzz_1e21_V_per_m2": -2.71, "asymmetry": 0.02}, "Pd": {"Vzz_1e21_V_per_m2": 5.48, "asymmetry": 0.04, "Vzz_axis": "at 89° to its shortest bond (to Si)", "isotope": "105Pd", "quadrupole_coupling_size_MHz": 87.4, "highest_NQR_line_MHz": 26.2}, "Si1": {"Vzz_1e21_V_per_m2": 2.56, "asymmetry": 0.35}, "Si2": {"Vzz_1e21_V_per_m2": -2.57, "asymmetry": 0.38}, "Si3": {"Vzz_1e21_V_per_m2": 2.77, "asymmetry": 0.64}}}, "ground_state": {"method": "r²SCAN", "program": "our DFT code", "energy_above_hull_meV_per_atom": 0, "magnetic_order": "none"}, "notes_on_the_results": {"notes": ["By Löwdin's projections, Pd's d orbitals hold 9.26 electrons, and dxy + dx²−y² − (dxz + dyz)/2 − dz² is −0.03, with z along the axis of Vzz. These counts move charge from anions to cations, so they compare only between sites with like neighbours, and to about 0.03 electron. A positive imbalance makes Vzz more positive, but uneven p orbitals, which aren't counted, often outweigh it.", "At Y1, Y2, Y3, Si1, Si2 and Si3, a coarser mesh of k-points may change the gradient by up to a quarter, or by 0.04 × 10²¹ V/m² where it is small."]}, "run_times": {"this_property": ["Our DFT code, r²SCAN single point with electric field gradients, 2 runs (14 atoms): 14 s (400 k-points) and 19 s (735 k-points) on 16 vCPUs (AMD EPYC).", "Our DFT code, r²SCAN single point (14 atoms, 400 k-points): 18 s on 16 vCPUs (AMD EPYC).", "Together these used 14 vCPU-minutes."]}}